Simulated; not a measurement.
{"material": "amorphous SiO₂/largely crystalline HfO₂ with an oxide layer of 50% W and 50% Zr, at 10.9×10¹⁴ cations/cm²", "family": "thinner and thicker dipole layers between amorphous silica and largely crystalline hafnia", "design": {"dopant": "Zr", "codopant": "W", "share": 50, "cations": 12}, "added_cations_1e14_per_cm2": {"W": 5.44, "Zr": 5.44}, "method": "Learned potentials made this structure. NEP89 quenched the two films, and PET-MAD relaxed them, and then, with every mass set to 25 u, melted the middle of the stack at 5000 K, held it at 3200 K for 4.5 ps, cooled it to 1400 K in 9 ps and then to 100 K, and relaxed it. r²SCAN at 500 eV (PAW, Γ point, dipole correction) then relaxed it for up to 12 steps, towards 0.12 eV/Å. Atoms tagged 0 stayed where the potentials put them, and those tagged 2 moved as one body. The undoped stacks' and crystalline oxides' values were calculated beforehand in the DFT code, with the same PAW files. A threshold shift is the vacuum step of a blank, which is the same stack with a layer of HfO₂, less this stack's. The blank's layer has as many cations as this one. What HSE06 adds to the blank is taken from a blank with eight. No cell was tested for whether bonds still join the silica to the hafnia.", "check_against_measurements": "At this dose the method failed its check. With La, Al and Y, mean shifts from the blank were 0.37 V off, where predicting no shift gives 0.29, though the three came out in the measured order. From the stack with no layer, which wasn't the check's zero, they were 0.20 V off. The measured values were interpolated or scaled from other doses, and the other elements and quantities are unchecked at this one. No measured shift was compared for W. No measured shift was compared for Zr.", "limits": "There is no silicon channel, gate metal or fixed charge, and the layer was put at the interface by hand. The potentials have no explicit long-range electrostatics. PET-MAD's energies favour large dipoles more than r²SCAN's do, so it probably exaggerates differences between layers. The slab's free faces can set its gap. The melt's height is fixed by an assumed volume for each oxide, which the added thickness mostly repeats.", "note": "This is one small glass. Its step scatters from glass to glass by 0.6 to 1.2 V, depending on the layer, so only the mean of many is a prediction. A state's shares are as the DFT code divides it among the atoms, and another division would give other shares.", "zero_of_the_shifts": "The blank only adds HfO₂ to HfO₂, which should shift nothing, yet its vacuum step lies 0.41 ± 0.05 V from that of the stack with no layer, for an unknown cause. So the zero of these shifts is unsure by about that much, and those from the blank were mostly more negative than the measured ones. This layer's mean shift is negative from the blank and positive from the stack with no layer, so the calculation doesn't show which way it moves a threshold.", "threshold_shift_of_all_cells_V": {"mean": -0.16, "standard_error": 0.068, "cells": 128, "mean_from_the_stack_with_no_layer": 0.25}, "r2SCAN": {"vacuum_step_hafnia_less_silica_eV": -3.219, "slab_gap_eV": 1.736, "highest_filled_state_shares": {"Si": 0.03, "O": 0.96, "Hf": 0.0, "W": 0.0, "Zr": 0.01}, "lowest_empty_state_shares": {"Si": 0.0, "O": 0.37, "Hf": 0.06, "W": 0.57, "Zr": 0.0}, "threshold_shift_V": 1.499, "largest_force_left_eV_per_angstrom": 0.115, "dopants": {"W": {"effective_coordination_number": 4.24, "oxygen_bond_angstrom": 1.817, "share_of_its_oxygens_on_Si": 0.07, "share_of_its_oxygens_on_Hf": 0.41}, "Zr": {"effective_coordination_number": 4.9, "oxygen_bond_angstrom": 2.055, "share_of_its_oxygens_on_Si": 0.29, "share_of_its_oxygens_on_Hf": 0.39}}, "Si_O_Si_bridges": 42, "oxygens_on_one_Si": 12, "O_O_bonds": 0}, "structure_from_the_learned_potentials": {"cell_angstrom": [10.5, 10.5, 32.0], "elements": "Si O O Si Si O O O O Si O O O Si O Si O Si O O O O Si O Si Si Si Si O O Si O O O Si Si Si Si O O O O Si O O O Si O O O O O O O O Si O O O O O O O O O Si O Si O Si O Si O O O Hf O O Hf O Hf Hf Hf O O Hf Hf O Hf O O O Hf O Hf O O O O O Hf Hf O O Hf O Hf O O O O O O Hf Hf O O Hf O O O O O Hf O Hf O O O Hf O Hf O O O Hf Hf O O Hf O O O O O O O O O O O O O O W O O O Zr Zr W O O Zr O O W O O O W O O Zr O O O O Zr O W Zr W O O O", "tags": "011110101110101011011100011100110011010010000101001111111101111000100001212211212121211222211211112122212211112111122122121122222212211212112121111111111111111111111111111111111111111111", "positions_angstrom": [[6.169, 8.598, 8.582], [9.925, 2.451, 12.359], [10.01, 3.174, 9.793], [6.985, 3.558, 13.204], [8.698, 5.866, 11.777], [3.147, 6.063, 6.823], [8.986, 4.47, 16.97], [7.966, 6.501, 6.08], [5.29, 8.055, 9.804], [8.931, 8.581, 13.287], [2.575, 8.176, 13.79], [3.481, 0.656, 8.243], [8.966, 0.699, 14.665], [1.668, 5.991, 7.513], [6.55, 9.128, 11.802], [1.436, 3.488, 6.214], [2.23, 9.184, 10.066], [2.75, 10.164, 11.328], [7.749, 8.847, 8.774], [8.085, 7.983, 17.264], [5.612, 0.967, 10.194], [1.297, 7.276, 11.695], [9.06, 3.06, 6.56], [9.16, 4.525, 7.204], [2.323, 1.757, 8.43], [10.497, 3.532, 11.298], [4.553, 5.219, 12.485], [1.319, 7.827, 10.124], [2.502, 4.258, 5.201], [5.231, 5.897, 5.423], [8.801, 7.794, 9.499], [10.084, 5.095, 11.46], [0.892, 1.212, 8.952], [1.892, 6.64, 8.993], [5.243, 8.264, 11.407], [1.48, 5.966, 15.777], [6.396, 6.218, 6.567], [1.143, 7.6, 13.298], [6.425, 4.864, 7.504], [9.197, 1.808, 7.593], [7.522, 3.431, 14.772], [5.918, 7.503, 7.423], [6.14, 3.351, 6.927], [2.119, 2.193, 6.878], [5.834, 2.175, 7.997], [2.958, 2.967, 9.306], [3.899, 4.96, 5.85], [3.451, 5.714, 13.575], [10.445, 3.09, 5.619], [4.702, 3.563, 6.178], [4.014, 9.267, 11.829], [3.18, 1.28, 11.173], [8.092, 6.802, 10.589], [1.594, 3.418, 11.514], [5.103, 6.669, 11.907], [3.0, 2.911, 10.928], [4.029, 4.084, 11.42], [8.803, 0.887, 10.0], [7.493, 2.953, 6.045], [3.556, 8.925, 18.102], [7.775, 4.673, 12.317], [10.264, 8.358, 9.934], [6.772, 3.398, 18.209], [9.209, 6.753, 8.411], [0.376, 6.528, 6.592], [5.028, 0.92, 8.661], [0.013, 8.704, 13.756], [9.854, 1.72, 9.075], [5.696, 10.062, 8.161], [9.309, 6.097, 6.963], [1.32, 4.409, 7.574], [3.57, 7.092, 14.449], [7.354, 10.211, 24.981], [5.547, 6.257, 22.942], [2.1, 2.475, 26.747], [5.604, 3.846, 25.272], [4.013, 5.989, 20.933], [7.879, 8.575, 14.494], [3.856, 6.43, 26.374], [2.142, 8.726, 23.07], [2.104, 3.845, 25.274], [5.576, 10.124, 21.379], [9.103, 9.097, 25.274], [5.568, 8.837, 23.058], [5.607, 5.285, 26.798], [7.333, 2.1, 22.695], [0.395, 7.357, 22.651], [7.353, 7.685, 24.79], [0.356, 6.432, 26.374], [0.351, 7.684, 24.79], [9.104, 7.726, 26.748], [3.927, 3.488, 21.199], [0.281, 5.938, 18.9], [5.606, 0.035, 26.797], [2.151, 4.647, 21.298], [3.928, 8.606, 20.934], [8.997, 8.812, 23.125], [9.195, 3.642, 22.866], [2.101, 7.725, 26.75], [0.938, 3.006, 21.07], [2.103, 9.096, 25.276], [7.356, 6.431, 26.374], [3.849, 7.684, 24.791], [5.625, 1.009, 22.919], [0.354, 1.182, 26.372], [0.354, 10.209, 24.984], [0.421, 2.042, 22.726], [0.198, 5.644, 21.322], [9.476, 1.888, 19.529], [9.243, 4.559, 19.749], [0.35, 2.433, 24.788], [5.617, 3.545, 23.172], [7.277, 5.924, 21.16], [0.977, 2.226, 19.089], [7.266, 7.442, 22.712], [9.104, 0.035, 26.798], [3.848, 2.433, 24.788], [5.56, 4.734, 21.573], [0.356, 4.961, 24.985], [2.105, 0.034, 26.798], [3.067, 2.682, 18.209], [5.601, 2.476, 26.743], [2.14, 3.56, 23.145], [3.805, 7.434, 22.652], [2.107, 5.283, 26.799], [3.854, 1.182, 26.372], [9.101, 2.476, 26.744], [3.854, 4.96, 24.984], [5.602, 7.726, 26.746], [9.104, 3.847, 25.272], [7.292, 3.508, 21.195], [7.355, 1.183, 26.371], [3.853, 10.209, 24.984], [0.238, 8.638, 21.175], [7.321, 0.766, 21.079], [5.604, 9.097, 25.273], [3.812, 2.089, 22.697], [7.35, 2.436, 24.787], [2.13, 0.958, 22.907], [9.082, 10.032, 21.472], [9.105, 5.285, 26.798], [2.16, 6.228, 22.683], [7.355, 4.962, 24.982], [1.507, 4.408, 19.206], [2.054, 4.419, 16.045], [8.937, 7.01, 12.88], [1.858, 7.012, 19.494], [0.334, 2.327, 17.24], [9.001, 6.294, 22.826], [3.886, 0.655, 21.196], [5.58, 4.345, 13.376], [9.087, 7.096, 19.548], [0.263, 0.556, 21.371], [7.289, 8.667, 21.1], [8.845, 4.883, 21.435], [10.238, 10.036, 16.957], [8.248, 1.709, 16.973], [0.9, 1.146, 14.912], [3.784, 7.214, 19.221], [7.244, 0.54, 11.268], [4.731, 10.196, 17.612], [5.063, 7.59, 14.631], [4.055, 5.446, 18.179], [2.048, 10.1, 21.175], [8.876, 9.905, 12.344], [1.474, 10.323, 12.278], [7.399, 4.003, 16.56], [6.737, 5.673, 16.272], [5.712, 0.352, 19.045], [0.514, 6.322, 17.002], [10.015, 1.024, 16.15], [8.432, 9.881, 19.226], [5.92, 9.393, 16.561], [7.718, 1.635, 18.869], [3.982, 0.846, 16.618], [6.975, 2.119, 12.49], [9.026, 1.05, 22.968], [4.887, 3.595, 16.266], [10.433, 0.708, 13.19], [1.868, 0.483, 19.427], [3.486, 4.034, 17.179], [6.708, 7.697, 15.69], [7.796, 8.188, 18.987], [6.026, 7.699, 19.004], [0.864, 6.289, 14.304], [2.905, 6.781, 15.915]]}, "structure_after_r2SCAN": {"cell_angstrom": [10.5, 10.5, 32.0], "elements": "Si O O Si Si O O O O Si O O O Si O Si O Si O O O O Si O Si Si Si Si O O Si O O O Si Si Si Si O O O O Si O O O Si O O O O O O O O Si O O O O O O O O O Si O Si O Si O Si O O O Hf O O Hf O Hf Hf Hf O O Hf Hf O Hf O O O Hf O Hf O O O O O Hf Hf O O Hf O Hf O O O O O O Hf Hf O O Hf O O O O O Hf O Hf O O O Hf O Hf O O O Hf Hf O O Hf O O O O O O O O O O O O O O W O O O Zr Zr W O O Zr O O W O O O W O O Zr O O O O Zr O W Zr W O O O", "tags": "011110101110101011011100011100110011010010000101001111111101111000100001212211212121211222211211112122212211112111122122121122222212211212112121111111111111111111111111111111111111111111", "positions_angstrom": [[6.169, 8.598, 8.582], [9.954, 2.492, 12.382], [10.002, 3.175, 9.8], [7.009, 3.604, 13.182], [8.717, 5.901, 11.76], [3.147, 6.063, 6.823], [9.212, 4.578, 16.912], [7.966, 6.501, 6.08], [5.311, 8.066, 9.829], [8.937, 8.61, 13.289], [2.573, 8.158, 13.901], [3.481, 0.656, 8.243], [8.967, 0.802, 14.689], [1.668, 5.991, 7.513], [6.543, 9.154, 11.843], [1.436, 3.488, 6.214], [2.231, 9.203, 10.066], [2.75, 10.182, 11.325], [7.749, 8.847, 8.774], [7.983, 8.211, 17.415], [5.612, 0.969, 10.201], [1.333, 7.327, 11.716], [9.06, 3.06, 6.56], [9.16, 4.525, 7.204], [2.323, 1.757, 8.43], [10.509, 3.56, 11.288], [4.553, 5.234, 12.499], [1.331, 7.837, 10.116], [2.502, 4.258, 5.201], [5.231, 5.897, 5.423], [8.809, 7.804, 9.486], [10.106, 5.132, 11.453], [0.892, 1.212, 8.952], [1.892, 6.64, 8.993], [5.24, 8.29, 11.425], [1.254, 6.108, 15.822], [6.396, 6.218, 6.567], [1.148, 7.659, 13.304], [6.425, 4.864, 7.504], [9.197, 1.808, 7.593], [7.585, 3.546, 14.747], [5.918, 7.503, 7.423], [6.14, 3.351, 6.927], [2.119, 2.193, 6.878], [5.834, 2.175, 7.997], [2.969, 2.97, 9.302], [3.899, 4.96, 5.85], [3.452, 5.692, 13.616], [10.445, 3.09, 5.619], [4.702, 3.563, 6.178], [3.996, 9.273, 11.85], [3.18, 1.296, 11.181], [8.09, 6.832, 10.587], [1.604, 3.449, 11.494], [5.086, 6.708, 11.965], [3.008, 2.928, 10.922], [4.033, 4.105, 11.429], [8.812, 0.885, 10.016], [7.493, 2.953, 6.045], [3.448, 9.33, 18.046], [7.788, 4.709, 12.286], [10.27, 8.353, 9.949], [6.811, 3.657, 18.105], [9.209, 6.753, 8.411], [0.376, 6.528, 6.592], [5.028, 0.92, 8.661], [0.016, 8.762, 13.77], [9.854, 1.72, 9.075], [5.696, 10.062, 8.161], [9.309, 6.097, 6.963], [1.32, 4.409, 7.574], [3.545, 7.033, 14.527], [7.22, 10.743, 25.043], [5.417, 6.787, 23.048], [1.966, 3.007, 26.809], [5.47, 4.379, 25.334], [3.892, 6.539, 21.035], [7.9, 8.623, 14.522], [3.722, 6.962, 26.436], [2.02, 9.248, 23.156], [1.97, 4.377, 25.336], [5.456, 10.656, 21.394], [8.969, 9.629, 25.336], [5.438, 9.373, 23.111], [5.472, 5.817, 26.86], [7.213, 2.629, 22.732], [0.282, 7.853, 22.718], [7.218, 8.217, 24.852], [0.222, 6.964, 26.436], [0.217, 8.216, 24.852], [8.97, 8.258, 26.809], [3.806, 4.033, 21.272], [0.152, 6.462, 18.928], [5.472, 0.567, 26.859], [2.019, 5.167, 21.323], [3.78, 9.148, 20.996], [8.847, 9.354, 23.205], [9.082, 4.174, 22.888], [1.967, 8.257, 26.811], [0.919, 3.458, 21.098], [1.969, 9.628, 25.338], [7.222, 6.964, 26.435], [3.714, 8.216, 24.853], [5.518, 1.538, 22.953], [0.22, 1.714, 26.434], [0.22, 10.742, 25.046], [0.317, 2.579, 22.771], [0.075, 6.117, 21.415], [9.417, 2.365, 19.545], [9.11, 5.067, 19.793], [0.216, 2.966, 24.85], [5.475, 4.066, 23.247], [7.118, 6.472, 21.223], [0.933, 2.67, 19.072], [7.126, 7.978, 22.777], [8.97, 0.567, 26.86], [3.713, 2.966, 24.85], [5.422, 5.279, 21.666], [0.222, 5.493, 25.046], [1.97, 0.566, 26.86], [2.978, 3.17, 18.294], [5.467, 3.009, 26.805], [1.991, 4.102, 23.207], [3.68, 7.97, 22.709], [1.973, 5.816, 26.861], [3.72, 1.715, 26.434], [8.967, 3.009, 26.805], [3.72, 5.492, 25.046], [5.468, 8.258, 26.808], [8.97, 4.38, 25.334], [7.157, 4.077, 21.282], [7.221, 1.715, 26.432], [3.719, 10.742, 25.046], [0.12, 9.142, 21.273], [7.222, 1.296, 21.112], [5.469, 9.63, 25.335], [3.697, 2.623, 22.748], [7.215, 2.968, 24.849], [2.026, 1.488, 22.997], [8.975, 10.553, 21.556], [8.971, 5.817, 26.86], [2.041, 6.754, 22.736], [7.221, 5.494, 25.044], [1.334, 4.911, 19.215], [1.653, 4.566, 16.241], [8.95, 7.05, 12.87], [1.72, 7.484, 19.587], [0.365, 2.354, 17.243], [8.868, 6.835, 22.872], [3.776, 1.207, 21.253], [5.599, 4.368, 13.376], [8.977, 7.575, 19.757], [0.154, 1.056, 21.483], [7.17, 9.189, 21.169], [8.704, 5.432, 21.469], [10.156, 10.072, 16.992], [8.292, 1.924, 16.959], [0.926, 1.096, 14.936], [3.656, 7.684, 19.274], [7.239, 0.561, 11.268], [4.746, 10.504, 17.61], [5.017, 7.559, 14.823], [3.937, 5.916, 18.338], [1.95, 10.621, 21.27], [8.88, 9.951, 12.374], [1.478, 10.339, 12.289], [7.609, 4.155, 16.511], [6.953, 5.83, 16.241], [5.657, 0.634, 19.108], [0.369, 6.75, 17.006], [10.04, 1.06, 16.159], [8.352, 10.291, 19.253], [5.906, 9.622, 16.575], [7.718, 1.934, 18.84], [4.14, 1.271, 16.667], [7.004, 2.146, 12.51], [8.895, 1.584, 23.036], [4.578, 4.132, 16.26], [10.436, 0.734, 13.182], [1.755, 0.934, 19.519], [3.261, 4.562, 17.249], [6.705, 7.85, 15.755], [7.668, 8.606, 19.098], [5.885, 8.156, 19.126], [0.778, 6.361, 14.304], [2.828, 6.667, 15.982]]}, "run_times": ["melt and quench of 2 cells with the learned potential PET-MAD, 64 runs (186 atoms): 4,592 to 6,851 s each on 4 vCPUs (AMD EPYC).", "r²SCAN relaxation, 128 runs (186 atoms): 148 to 1,033 s each on 16 vCPUs (AMD EPYC, Intel Xeon).", "HSE06 single point, 4 runs (186 atoms): 611 to 1,264 s each on 16 vCPUs (AMD EPYC, Intel Xeon)."]}